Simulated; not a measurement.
{"material": "YIr on 6H-SiC(000-1)", "family": "contacts to silicon carbide", "design": {"semiconductor": "6H-SiC", "face": "(000-1)", "contact": "YIr"}, "name": "YIr on 6H-SiC(000-1)", "semiconductor": "6H-SiC", "semiconductor_face": "(000-1)", "contact": "YIr", "contact_structure": "relaxed from COD 1523282", "contact_space_group": "Pm-3m", "spin": "none, so any magnetic order is left out", "terminating_element": null, "segregated_element": null, "method": "Periodic cells of alternating semiconductor and contact, each with two interfaces and its own orientation of the contact, which takes the strain. The learned potential PET-MAD chose each cell's endings and arrangement. Our DFT code then relaxed all but the semiconductor's middle in r²SCAN (PAW, 480 eV). A barrier joins r²SCAN's Fermi level to the bulk's HSE06 band edges through the electrostatic potential in that middle, with spin–orbit coupling in the valence edge. It is the named face's, and the interface energy is the mean of that face's and the opposite one's. The interface energy is against the bulk semiconductor and the strained contact, whose strain energy is the learned potential's, at the chemical potentials given, which are in the middle of any range that is left free, and against the pure element for any added atoms. That with no reservoir has each cell at the potentials that favour it least, of those that the two crystals allow. A relaxation has settled once its forces are under 0.12 eV/Å and the next step promises under 0.03 eV, or once they are under 0.35 eV/Å and two steps have gained under 0.03 eV.", "check_against_measurements": {"summary": "This method failed its comparison with measurements on such contacts. Against 8 published barriers of cleanly laid or reacted contacts on bare 6H-SiC, it was 0.39 eV off (root mean square), and 0.18 eV too high on average. Seven more, on oxygen-covered 3C-SiC, were 0.71 eV too low. Over all 15, the difference between two contacts was 0.51 eV off, which is worse than the 0.41 eV of predicting none, and had the right sign in only 12 of 23 pairs that differ by 0.2 eV or more. Most compounds, and interface energies, are unchecked. The calculated gaps are 0.11 to 0.14 eV under the measured ones in Hara's thesis (Kyoto University). So these values are this method's, and aren't known to be a real contact's.", "properties": {}}, "notes": ["on this polar face the barrier is rough, as the potential's slope in the semiconductor's middle is followed in a straight line to the face", "every interface is clean and at 0 K; the search lets the outer 3 to 4 Å of each crystal mix, which for a reactive metal can take up most or all of the contact, as that may be only 11 Å thick", "the search is short and can miss the lowest arrangement, and the barriers have no image lowering or band bending", "the k-mesh is shifted to leave out the zone's centre, so states at a band's very edge aren't sampled; a negative barrier means that the Fermi level lies in the band, and its size is rough", "VASP supplied the band edges' small steps from the k-mesh to the true extrema, and the spin–orbit shift", "the search could add or remove outer atoms, so the element that meets the contact needn't be the one that usually ends this face"], "electron_barrier_eV": 1.18, "hole_barrier_eV": 1.73, "hse06_band_gap_eV": 2.91, "interface_energy_J_per_m2": 1.21, "interface_energy_with_no_reservoir_J_per_m2": 1.65, "values_are": "means over the cells", "cells_without_a_result": 0, "barrier_standard_error_eV": 0.4, "barrier_standard_error_is": "from these cells' scatter", "chemical_potentials_against_the_elements_eV": {"Si": -0.36, "C": -0.36, "Y": -0.88, "Ir": -0.88}, "cells": [{"contact_face": "(111)", "contact_strains_percent": [-2.7, -2.7], "area_angstrom2": 57.4, "formula": "C56Ir17Si64Y16", "electron_barrier_eV": 1.58, "hole_barrier_eV": 1.32, "interface_energy_J_per_m2": 1.13, "rough_electron_barrier_at_the_opposite_face_eV": 1.12, "k_mesh": [4, 4, 1], "largest_force_eV_per_angstrom": 0.087, "relaxation_settled": true, "thickest_mixed_layer_angstrom": 0.8, "contact_atoms": 33, "contact_atoms_over_3.6_angstrom_from_the_semiconductors": 17, "structure_from_the_learned_potential": {"lattice_angstrom": [[6.153, 5.329, 0.0], [-7.692, 2.664, 0.0], [-0.125, 3.037, 34.233]], "species": ["Y", "Y", "Y", "Ir", "Ir", "Ir", "Y", "Y", "Y", "Si", "Si", "Ir", "Ir", "Si", "Si", "Si", "Si", "Si", "Si", "Si", "C", "C", "C", "C", "C", "C", "C", "Si", "Si", "Si", "Si", "Si", "Si", "Si", "C", "C", "C", "C", "C", "C", "C", "Si", "Si", "Si", "Si", "Si", "Si", "Si", "C", "C", "C", "C", "C", "C", "C", "Si", "Si", "Si", "Si", "Si", "Si", "Si", "C", "C", "C", "C", "C", "C", "C", "Si", "Si", "Si", "Si", "Si", "Si", "Si", "C", "C", "C", "C", "C", "C", "C", "Si", "Si", "Si", "Si", "Si", "Si", "Si", "C", "C", "C", "C", "C", "C", "C", "Si", "Si", "Si", "Si", "Si", "Si", "Si", "C", "C", "C", "C", "C", "C", "C", "Si", "Si", "Si", "Si", "Si", "Si", "Si", "C", "C", "C", "C", "C", "C", "C", "Si", "Si", "Si", "Si", "Si", "Si", "Y", "Ir", "Ir", "Ir", "Y", "Y", "Y", "Ir", "Ir", "Ir", "Y", "Y", "Y", "Ir", "Ir", "Ir", "Y", "Y", "Y", "Ir", "Ir", "Ir"], "cartesian_positions_angstrom": [[-0.525, 6.695, -15.854], [-1.878, 2.446, -15.497], [2.886, 3.166, -15.388], [-4.616, 3.019, -14.978], [0.212, 4.233, -14.702], [4.811, 5.113, -14.544], [2.203, 6.103, -13.382], [0.884, 1.064, -13.396], [-1.557, 5.803, -12.87], [-3.62, 3.816, -13.078], [0.803, 3.736, -12.546], [-1.512, 2.829, -12.34], [3.234, 3.231, -12.332], [0.022, 7.133, -10.578], [-2.942, 1.884, -10.456], [4.519, 4.373, -10.443], [-0.101, 1.84, -10.419], [1.561, 4.429, -10.329], [-1.52, 4.277, -10.335], [-4.614, 4.531, -10.362], [-1.531, 6.167, -9.94], [1.589, 6.267, -9.918], [-6.182, 3.581, -9.902], [-1.545, 0.835, -9.753], [3.055, 3.571, -9.593], [-3.118, 3.585, -9.682], [0.035, 3.547, -9.638], [-1.531, 6.207, -7.949], [1.554, 6.242, -7.935], [-6.169, 3.56, -7.933], [-1.548, 0.873, -7.87], [-3.086, 3.561, -7.827], [3.075, 3.559, -7.767], [0.016, 3.548, -7.798], [-1.535, 7.978, -7.297], [0.013, 5.352, -7.285], [-4.638, 2.671, -7.275], [3.062, 5.351, -7.232], [-3.052, 5.34, -7.235], [1.54, 2.641, -7.212], [-1.542, 2.655, -7.237], [-4.627, 2.665, -5.362], [-3.061, 5.334, -5.342], [-1.54, 2.66, -5.344], [0.006, 5.344, -5.366], [0.004, -0.008, -5.372], [1.538, 2.651, -5.331], [3.071, 5.342, -5.342], [-6.16, 3.543, -4.718], [3.079, 3.555, -4.721], [-3.082, 3.551, -4.726], [-1.53, 6.219, -4.722], [-1.532, 0.883, -4.724], [-0.001, 3.56, -4.727], [1.536, 6.224, -4.719], [-6.153, 3.553, -2.831], [3.077, 3.553, -2.831], [-3.077, 3.553, -2.831], [-1.538, 6.217, -2.831], [-1.538, 0.888, -2.831], [0.0, 3.553, -2.831], [1.538, 6.217, -2.831], [0.0, 1.776, -2.204], [1.538, 4.441, -2.204], [-4.615, 4.441, -2.204], [4.615, 4.441, -2.204], [-3.077, 1.776, -2.204], [-1.538, 4.441, -2.204], [0.0, 7.105, -2.204], [0.0, 1.776, -0.317], [1.538, 4.441, -0.317], [-4.615, 4.441, -0.317], [4.615, 4.441, -0.317], [-3.077, 1.776, -0.317], [-1.538, 4.441, -0.317], [0.0, 7.105, -0.317], [-4.615, 2.664, 0.307], [-3.077, 5.329, 0.307], [-1.538, 2.664, 0.307], [0.0, 5.329, 0.307], [0.0, 0.0, 0.307], [1.538, 2.664, 0.307], [3.077, 5.329, 0.307], [-4.615, 2.664, 2.2], [-3.077, 5.329, 2.2], [-1.538, 2.664, 2.2], [0.0, 5.329, 2.2], [0.0, 0.0, 2.2], [1.538, 2.664, 2.2], [3.077, 5.329, 2.2], [0.0, 1.776, 2.831], [1.538, 4.441, 2.831], [-4.615, 4.441, 2.831], [4.615, 4.441, 2.831], [-3.077, 1.776, 2.831], [-1.538, 4.441, 2.831], [0.0, 7.105, 2.831], [-0.008, 1.775, 4.727], [1.536, 4.432, 4.718], [-4.607, 4.44, 4.718], [4.611, 4.445, 4.718], [-3.072, 1.781, 4.727], [-1.535, 4.432, 4.727], [0.0, 7.104, 4.699], [-6.15, 3.549, 5.321], [3.077, 3.551, 5.355], [-3.077, 3.56, 5.376], [-1.538, 6.218, 5.32], [-1.546, 0.881, 5.376], [0.009, 3.546, 5.377], [1.535, 6.213, 5.32], [1.52, 6.21, 7.187], [-6.143, 3.536, 7.189], [-1.535, 6.229, 7.188], [3.076, 3.549, 7.243], [-3.047, 3.548, 7.293], [-1.555, 0.911, 7.295], [-0.016, 3.522, 7.296], [-4.621, 2.644, 7.828], [-0.012, 5.338, 7.829], [-7.676, 2.664, 7.83], [-1.54, 2.661, 7.902], [3.02, 5.317, 7.872], [-3.058, 5.375, 7.872], [1.572, 2.618, 7.874], [-4.73, 2.432, 9.7], [-0.136, 5.544, 9.702], [-7.433, 2.665, 9.704], [2.718, 5.372, 9.746], [-2.864, 5.607, 9.746], [1.69, 2.34, 9.75], [-1.532, 2.657, 10.335], [4.582, 4.964, 11.112], [1.092, 4.15, 11.12], [-4.126, 4.185, 11.119], [-1.705, 5.436, 12.429], [0.96, 1.42, 12.42], [2.305, 6.452, 12.438], [-1.538, 2.67, 13.375], [3.069, 3.539, 13.311], [0.008, 7.096, 13.882], [5.011, 5.332, 14.457], [0.569, 4.338, 14.496], [-4.03, 3.653, 14.49], [-2.01, 5.357, 15.538], [1.002, 1.725, 15.445], [2.562, 6.231, 15.536], [-1.598, 2.732, 16.576], [0.089, 7.068, 16.601], [3.073, 3.544, 16.434], [5.104, 5.305, 17.361], [0.539, 4.465, 17.659], [-4.104, 3.56, 17.71]]}, "structure_relaxed_in_r2scan": {"lattice_angstrom": [[6.153, 5.329, 0.0], [-7.692, 2.664, 0.0], [-0.085, 3.057, 34.252]], "species": ["Y", "Y", "Y", "Ir", "Ir", "Ir", "Y", "Y", "Y", "Si", "Si", "Ir", "Ir", "Si", "Si", "Si", "Si", "Si", "Si", "Si", "C", "C", "C", "C", "C", "C", "C", "Si", "Si", "Si", "Si", "Si", "Si", "Si", "C", "C", "C", "C", "C", "C", "C", "Si", "Si", "Si", "Si", "Si", "Si", "Si", "C", "C", "C", "C", "C", "C", "C", "Si", "Si", "Si", "Si", "Si", "Si", "Si", "C", "C", "C", "C", "C", "C", "C", "Si", "Si", "Si", "Si", "Si", "Si", "Si", "C", "C", "C", "C", "C", "C", "C", "Si", "Si", "Si", "Si", "Si", "Si", "Si", "C", "C", "C", "C", "C", "C", "C", "Si", "Si", "Si", "Si", "Si", "Si", "Si", "C", "C", "C", "C", "C", "C", "C", "Si", "Si", "Si", "Si", "Si", "Si", "Si", "C", "C", "C", "C", "C", "C", "C", "Si", "Si", "Si", "Si", "Si", "Si", "Y", "Ir", "Ir", "Ir", "Y", "Y", "Y", "Ir", "Ir", "Ir", "Y", "Y", "Y", "Ir", "Ir", "Ir", "Y", "Y", "Y", "Ir", "Ir", "Ir"], "cartesian_positions_angstrom": [[-0.53, 6.67, -15.861], [-1.87, 2.436, -15.53], [2.884, 3.161, -15.441], [-4.579, 2.98, -14.956], [0.277, 4.233, -14.691], [4.843, 5.111, -14.561], [2.275, 6.08, -13.391], [0.892, 1.099, -13.428], [-1.522, 5.856, -12.81], [-3.576, 3.856, -13.119], [0.806, 3.741, -12.52], [-1.532, 2.847, -12.36], [3.246, 3.225, -12.374], [0.012, 7.141, -10.578], [-2.943, 1.876, -10.456], [4.506, 4.369, -10.442], [-0.093, 1.835, -10.438], [1.534, 4.432, -10.324], [-1.53, 4.282, -10.349], [-4.614, 4.533, -10.362], [-1.542, 6.169, -9.929], [1.581, 6.264, -9.904], [-6.176, 3.585, -9.875], [-1.543, 0.829, -9.759], [3.036, 3.575, -9.598], [-3.124, 3.579, -9.682], [0.022, 3.541, -9.634], [-1.536, 6.202, -7.947], [1.554, 6.241, -7.93], [-6.168, 3.562, -7.927], [-1.545, 0.865, -7.878], [-3.095, 3.56, -7.833], [3.065, 3.56, -7.771], [0.011, 3.544, -7.802], [-1.534, 7.976, -7.291], [0.009, 5.348, -7.279], [-4.639, 2.668, -7.264], [3.062, 5.348, -7.225], [-3.062, 5.339, -7.231], [1.536, 2.642, -7.201], [-1.548, 2.652, -7.237], [-4.628, 2.663, -5.36], [-3.065, 5.334, -5.344], [-1.543, 2.658, -5.348], [0.003, 5.342, -5.365], [0.003, -0.008, -5.371], [1.536, 2.651, -5.33], [3.07, 5.341, -5.341], [-6.16, 3.544, -4.716], [3.078, 3.555, -4.718], [-3.083, 3.551, -4.724], [-1.533, 6.219, -4.721], [-1.533, 0.883, -4.722], [-0.002, 3.559, -4.724], [1.534, 6.222, -4.717], [-6.153, 3.553, -2.831], [3.077, 3.553, -2.831], [-3.077, 3.553, -2.831], [-1.538, 6.217, -2.831], [-1.538, 0.888, -2.831], [0.0, 3.553, -2.831], [1.538, 6.217, -2.831], [0.0, 1.776, -2.204], [1.538, 4.441, -2.204], [-4.615, 4.441, -2.204], [4.615, 4.441, -2.204], [-3.077, 1.776, -2.204], [-1.538, 4.441, -2.204], [0.0, 7.105, -2.204], [0.0, 1.776, -0.317], [1.538, 4.441, -0.317], [-4.615, 4.441, -0.317], [4.615, 4.441, -0.317], [-3.077, 1.776, -0.317], [-1.538, 4.441, -0.317], [0.0, 7.105, -0.317], [-4.615, 2.664, 0.307], [-3.077, 5.329, 0.307], [-1.538, 2.664, 0.307], [0.0, 5.329, 0.307], [0.0, 0.0, 0.307], [1.538, 2.664, 0.307], [3.077, 5.329, 0.307], [-4.615, 2.664, 2.2], [-3.077, 5.329, 2.2], [-1.538, 2.664, 2.2], [0.0, 5.329, 2.2], [0.0, 0.0, 2.2], [1.538, 2.664, 2.2], [3.077, 5.329, 2.2], [0.0, 1.776, 2.831], [1.538, 4.441, 2.831], [-4.615, 4.441, 2.831], [4.615, 4.441, 2.831], [-3.077, 1.776, 2.831], [-1.538, 4.441, 2.831], [0.0, 7.105, 2.831], [-0.01, 1.776, 4.731], [1.535, 4.433, 4.722], [-4.608, 4.443, 4.723], [4.608, 4.446, 4.722], [-3.073, 1.784, 4.73], [-1.535, 4.433, 4.73], [-0.001, 7.106, 4.702], [-6.152, 3.55, 5.319], [3.074, 3.552, 5.355], [-3.078, 3.563, 5.372], [-1.539, 6.22, 5.314], [-1.549, 0.882, 5.373], [0.008, 3.548, 5.373], [1.534, 6.216, 5.315], [1.52, 6.212, 7.182], [-6.146, 3.537, 7.189], [-1.538, 6.231, 7.18], [3.073, 3.551, 7.251], [-3.046, 3.552, 7.295], [-1.561, 0.913, 7.298], [-0.019, 3.522, 7.298], [-4.623, 2.645, 7.824], [-0.015, 5.344, 7.82], [-7.679, 2.661, 7.826], [-1.542, 2.662, 7.904], [3.011, 5.319, 7.878], [-3.055, 5.382, 7.872], [1.569, 2.614, 7.88], [-4.719, 2.453, 9.7], [-0.109, 5.559, 9.693], [-7.478, 2.658, 9.706], [2.731, 5.392, 9.753], [-2.852, 5.59, 9.741], [1.654, 2.342, 9.75], [-1.537, 2.649, 10.349], [4.566, 4.944, 11.123], [1.052, 4.142, 11.128], [-4.148, 4.219, 11.101], [-1.654, 5.431, 12.393], [0.957, 1.394, 12.398], [2.284, 6.452, 12.418], [-1.529, 2.647, 13.381], [3.062, 3.536, 13.246], [0.009, 7.09, 13.883], [5.001, 5.31, 14.428], [0.575, 4.318, 14.494], [-4.008, 3.674, 14.461], [-1.982, 5.354, 15.554], [1.007, 1.703, 15.448], [2.571, 6.242, 15.544], [-1.569, 2.729, 16.565], [0.113, 7.073, 16.601], [3.078, 3.542, 16.424], [5.125, 5.294, 17.334], [0.568, 4.463, 17.637], [-4.076, 3.586, 17.654]]}}, {"contact_face": "(110)", "contact_strains_percent": [6.1, -6.4], "area_angstrom2": 65.6, "formula": "C64Ir24Si72Y24", "electron_barrier_eV": 0.78, "hole_barrier_eV": 2.13, "interface_energy_J_per_m2": 1.3, "rough_electron_barrier_at_the_opposite_face_eV": 1.19, "k_mesh": [4, 4, 1], "largest_force_eV_per_angstrom": 0.101, "relaxation_settled": true, "thickest_mixed_layer_angstrom": 0.0, "contact_atoms": 48, "contact_atoms_over_3.6_angstrom_from_the_semiconductors": 32, "structure_from_the_learned_potential": {"lattice_angstrom": [[-3.077, 5.329, 0.0], [-7.692, -7.993, 0.0], [-1.428, -1.738, 36.992]], "species": ["Y", "Ir", "Y", "Ir", "Ir", "Ir", "Y", "Y", "Ir", "Y", "Y", "Y", "Y", "Ir", "Ir", "Ir", "Si", "Si", "Si", "Si", "Si", "Si", "Si", "Si", "C", "C", "C", "C", "C", "C", "C", "C", "Si", "Si", "Si", "Si", "Si", "Si", "Si", "Si", "C", "C", "C", "C", "C", "C", "C", "C", "Si", "Si", "Si", "Si", "Si", "Si", "Si", "Si", "C", "C", "C", "C", "C", "C", "C", "C", "Si", "Si", "Si", "Si", "Si", "Si", "Si", "Si", "C", "C", "C", "C", "C", "C", "C", "C", "Si", "Si", "Si", "Si", "Si", "Si", "Si", "Si", "C", "C", "C", "C", "C", "C", "C", "C", "Si", "Si", "Si", "Si", "Si", "Si", "Si", "Si", "C", "C", "C", "C", "C", "C", "C", "C", "Si", "Si", "Si", "Si", "Si", "Si", "Si", "Si", "C", "C", "C", "C", "C", "C", "C", "C", "Si", "Si", "Si", "Si", "Si", "Si", "Si", "Si", "C", "C", "C", "C", "C", "C", "C", "C", "Si", "Si", "Si", "Si", "Si", "Si", "Si", "Si", "Ir", "Ir", "Ir", "Ir", "Y", "Y", "Y", "Y", "Ir", "Y", "Y", "Y", "Ir", "Ir", "Ir", "Y", "Y", "Ir", "Y", "Ir", "Y", "Ir", "Y", "Ir", "Y", "Ir", "Y", "Ir", "Y", "Ir", "Y", "Ir"], "cartesian_positions_angstrom": [[-3.293, 1.116, -15.387], [-8.295, -6.133, -15.268], [-4.393, -2.325, -15.256], [-7.144, -2.852, -15.216], [-1.773, -1.474, -15.228], [-5.958, 0.429, -15.214], [-5.582, -5.56, -15.164], [-9.887, -3.493, -15.09], [-3.735, -0.766, -12.932], [-5.047, 2.107, -12.911], [-6.372, -1.257, -12.862], [-7.648, -4.381, -12.825], [-1.419, 0.635, -12.81], [-4.757, -3.888, -12.609], [-9.217, -1.54, -12.48], [-2.728, 3.695, -12.312], [-4.485, -0.803, -10.579], [-6.016, -3.524, -10.476], [-3.054, 1.919, -10.443], [-7.563, -6.269, -10.416], [-7.847, -0.914, -10.38], [-1.488, -1.002, -10.375], [-9.3, -3.559, -10.345], [-6.335, 1.721, -10.381], [-6.131, -1.709, -9.93], [-1.522, 0.873, -9.908], [-7.649, -4.426, -9.899], [-4.627, 0.961, -9.887], [-3.093, -1.809, -9.774], [-4.68, -4.506, -9.635], [-9.246, -1.838, -9.597], [-3.068, 3.556, -9.567], [-6.144, -1.752, -7.953], [-4.623, 0.915, -7.936], [-7.67, -4.437, -7.916], [-1.528, 0.886, -7.918], [-3.084, -1.78, -7.884], [-4.632, -4.452, -7.801], [-9.236, -1.791, -7.77], [-3.078, 3.552, -7.758], [-3.081, 0.017, -7.306], [-7.661, -2.669, -7.267], [-6.139, 0.002, -7.273], [-9.2, -5.337, -7.262], [-4.63, -2.651, -7.269], [-4.634, 2.658, -7.232], [-6.17, -5.332, -7.216], [-0.021, 0.006, -7.203], [-7.674, -2.669, -5.356], [-6.142, -0.003, -5.363], [-4.626, 2.657, -5.345], [-6.159, -5.325, -5.332], [-4.621, -2.653, -5.362], [-3.077, 0.008, -5.374], [-9.214, -5.334, -5.352], [-0.011, 0.004, -5.325], [-9.224, -1.78, -4.721], [-4.609, -4.437, -4.731], [-3.081, -1.768, -4.73], [-7.691, -4.438, -4.712], [-6.152, -1.773, -4.721], [-4.613, 0.884, -4.724], [-3.075, 3.545, -4.725], [-1.546, 0.89, -4.715], [-9.23, -1.776, -2.831], [-4.615, -4.441, -2.831], [-3.077, -1.776, -2.831], [-7.692, -4.441, -2.831], [-6.153, -1.776, -2.831], [-4.615, 0.888, -2.831], [-3.077, 3.553, -2.831], [-1.538, 0.888, -2.831], [-7.692, -6.217, -2.204], [-6.153, -3.553, -2.204], [-4.615, -0.888, -2.204], [-9.23, -3.553, -2.204], [-7.692, -0.888, -2.204], [-6.153, 1.776, -2.204], [-1.538, -0.888, -2.204], [-3.077, 1.776, -2.204], [-7.692, -6.217, -0.317], [-6.153, -3.553, -0.317], [-4.615, -0.888, -0.317], [-9.23, -3.553, -0.317], [-7.692, -0.888, -0.317], [-6.153, 1.776, -0.317], [-1.538, -0.888, -0.317], [-3.077, 1.776, -0.317], [-7.692, -2.664, 0.307], [-6.153, 0.0, 0.307], [-4.615, 2.664, 0.307], [-6.153, -5.329, 0.307], [-4.615, -2.664, 0.307], [-3.077, 0.0, 0.307], [-9.23, -5.329, 0.307], [0.0, 0.0, 0.307], [-7.692, -2.664, 2.2], [-6.153, 0.0, 2.2], [-4.615, 2.664, 2.2], [-6.153, -5.329, 2.2], [-4.615, -2.664, 2.2], [-3.077, 0.0, 2.2], [-9.23, -5.329, 2.2], [0.0, 0.0, 2.2], [-7.692, -6.217, 2.831], [-6.153, -3.553, 2.831], [-4.615, -0.888, 2.831], [-9.23, -3.553, 2.831], [-7.692, -0.888, 2.831], [-6.153, 1.776, 2.831], [-1.538, -0.888, 2.831], [-3.077, 1.776, 2.831], [-7.686, -6.224, 4.71], [-6.152, -3.553, 4.71], [-4.617, -0.883, 4.711], [-9.229, -3.561, 4.714], [-7.695, -0.886, 4.714], [-6.16, 1.783, 4.724], [-1.536, -0.896, 4.715], [-3.075, 1.769, 4.712], [-9.227, -1.786, 5.352], [-4.622, -4.44, 5.366], [-3.081, -1.763, 5.368], [-7.685, -4.447, 5.338], [-6.155, -1.773, 5.33], [-4.62, 0.892, 5.349], [-3.076, 3.538, 5.356], [-1.531, 0.879, 5.335], [-6.158, -1.769, 7.2], [-1.525, 0.88, 7.208], [-7.677, -4.453, 7.214], [-4.63, 0.898, 7.23], [-3.074, 3.521, 7.242], [-9.222, -1.808, 7.236], [-3.093, -1.74, 7.263], [-4.627, -4.439, 7.262], [-9.199, -5.342, 7.833], [-4.63, -2.647, 7.854], [-7.67, -2.68, 7.845], [-6.166, 0.0, 7.86], [-3.076, 5.289, 7.851], [-4.644, 2.67, 7.871], [-3.079, 0.055, 7.879], [-6.159, -5.362, 7.874], [-7.407, -2.742, 9.707], [-9.064, -5.525, 9.71], [-4.839, -2.538, 9.723], [-6.064, -0.114, 9.734], [-4.722, 2.593, 9.736], [-3.059, 5.269, 9.72], [-2.953, 0.459, 9.739], [-6.361, -5.545, 9.739], [-8.976, -3.674, 11.146], [-1.686, -0.868, 11.184], [-6.351, 1.756, 11.194], [-7.713, -0.909, 11.246], [-4.566, -0.749, 12.062], [-6.077, -3.745, 12.089], [-3.202, 2.285, 12.118], [-7.41, -6.838, 12.184], [-2.998, 4.347, 14.353], [-6.839, 0.387, 14.315], [-2.53, -1.687, 14.379], [-8.089, -2.862, 14.394], [-5.298, -2.259, 14.477], [-4.124, 0.958, 14.516], [-6.486, -5.483, 14.534], [-1.458, 1.707, 14.79], [-7.008, -7.287, 16.96], [-8.579, -4.539, 16.932], [-5.877, -3.921, 16.87], [-7.421, -1.26, 16.842], [-3.593, 2.744, 16.944], [-2.026, 0.008, 16.957], [-4.722, -0.621, 16.872], [-3.182, -3.288, 16.85], [-7.972, -2.94, 19.348], [-6.451, -5.628, 19.324], [-6.841, 0.392, 19.275], [-5.294, -2.283, 19.321], [-1.459, 1.741, 19.361], [-2.973, 4.385, 19.366], [-2.588, -1.616, 19.328], [-4.156, 1.102, 19.338]]}, "structure_relaxed_in_r2scan": {"lattice_angstrom": [[-3.077, 5.329, 0.0], [-7.692, -7.993, 0.0], [-1.42, -1.717, 36.917]], "species": ["Y", "Ir", "Y", "Ir", "Ir", "Ir", "Y", "Y", "Ir", "Y", "Y", "Y", "Y", "Ir", "Ir", "Ir", "Si", "Si", "Si", "Si", "Si", "Si", "Si", "Si", "C", "C", "C", "C", "C", "C", "C", "C", "Si", "Si", "Si", "Si", "Si", "Si", "Si", "Si", "C", "C", "C", "C", "C", "C", "C", "C", "Si", "Si", "Si", "Si", "Si", "Si", "Si", "Si", "C", "C", "C", "C", "C", "C", "C", "C", "Si", "Si", "Si", "Si", "Si", "Si", "Si", "Si", "C", "C", "C", "C", "C", "C", "C", "C", "Si", "Si", "Si", "Si", "Si", "Si", "Si", "Si", "C", "C", "C", "C", "C", "C", "C", "C", "Si", "Si", "Si", "Si", "Si", "Si", "Si", "Si", "C", "C", "C", "C", "C", "C", "C", "C", "Si", "Si", "Si", "Si", "Si", "Si", "Si", "Si", "C", "C", "C", "C", "C", "C", "C", "C", "Si", "Si", "Si", "Si", "Si", "Si", "Si", "Si", "C", "C", "C", "C", "C", "C", "C", "C", "Si", "Si", "Si", "Si", "Si", "Si", "Si", "Si", "Ir", "Ir", "Ir", "Ir", "Y", "Y", "Y", "Y", "Ir", "Y", "Y", "Y", "Ir", "Ir", "Ir", "Y", "Y", "Ir", "Y", "Ir", "Y", "Ir", "Y", "Ir", "Y", "Ir", "Y", "Ir", "Y", "Ir", "Y", "Ir"], "cartesian_positions_angstrom": [[-3.295, 1.119, -15.38], [-8.312, -6.094, -15.227], [-4.384, -2.379, -15.213], [-7.135, -2.898, -15.197], [-1.795, -1.459, -15.218], [-5.937, 0.359, -15.188], [-5.582, -5.606, -15.124], [-9.904, -3.491, -15.057], [-3.755, -0.708, -12.962], [-5.077, 2.089, -12.901], [-6.369, -1.298, -12.83], [-7.652, -4.398, -12.807], [-1.445, 0.625, -12.783], [-4.762, -3.957, -12.61], [-9.231, -1.599, -12.487], [-2.755, 3.671, -12.308], [-4.47, -0.794, -10.594], [-6.026, -3.528, -10.474], [-3.053, 1.927, -10.453], [-7.568, -6.263, -10.427], [-7.852, -0.891, -10.401], [-1.467, -1.007, -10.402], [-9.304, -3.547, -10.359], [-6.332, 1.716, -10.388], [-6.13, -1.701, -9.942], [-1.52, 0.87, -9.91], [-7.656, -4.421, -9.893], [-4.619, 0.958, -9.876], [-3.075, -1.81, -9.788], [-4.674, -4.497, -9.625], [-9.241, -1.826, -9.602], [-3.058, 3.558, -9.557], [-6.143, -1.743, -7.966], [-4.618, 0.922, -7.939], [-7.671, -4.434, -7.926], [-1.525, 0.885, -7.937], [-3.074, -1.779, -7.9], [-4.629, -4.447, -7.805], [-9.234, -1.788, -7.782], [-3.073, 3.553, -7.76], [-3.076, 0.017, -7.302], [-7.658, -2.662, -7.264], [-6.135, 0.009, -7.264], [-9.196, -5.337, -7.254], [-4.625, -2.643, -7.264], [-4.628, 2.663, -7.221], [-6.167, -5.327, -7.209], [-0.016, 0.009, -7.197], [-7.672, -2.665, -5.362], [-6.142, -0.001, -5.366], [-4.625, 2.659, -5.346], [-6.16, -5.323, -5.336], [-4.619, -2.649, -5.366], [-3.076, 0.01, -5.38], [-9.212, -5.334, -5.357], [-0.01, 0.007, -5.329], [-9.223, -1.778, -4.716], [-4.609, -4.435, -4.726], [-3.08, -1.766, -4.723], [-7.691, -4.435, -4.708], [-6.152, -1.771, -4.716], [-4.613, 0.885, -4.718], [-3.073, 3.548, -4.72], [-1.546, 0.891, -4.71], [-9.23, -1.776, -2.831], [-4.615, -4.441, -2.831], [-3.077, -1.776, -2.831], [-7.692, -4.441, -2.831], [-6.153, -1.776, -2.831], [-4.615, 0.888, -2.831], [-3.077, 3.553, -2.831], [-1.538, 0.888, -2.831], [-7.692, -6.217, -2.204], [-6.153, -3.553, -2.204], [-4.615, -0.888, -2.204], [-9.23, -3.553, -2.204], [-7.692, -0.888, -2.204], [-6.153, 1.776, -2.204], [-1.538, -0.888, -2.204], [-3.077, 1.776, -2.204], [-7.692, -6.217, -0.317], [-6.153, -3.553, -0.317], [-4.615, -0.888, -0.317], [-9.23, -3.553, -0.317], [-7.692, -0.888, -0.317], [-6.153, 1.776, -0.317], [-1.538, -0.888, -0.317], [-3.077, 1.776, -0.317], [-7.692, -2.664, 0.307], [-6.153, 0.0, 0.307], [-4.615, 2.664, 0.307], [-6.153, -5.329, 0.307], [-4.615, -2.664, 0.307], [-3.077, 0.0, 0.307], [-9.23, -5.329, 0.307], [0.0, 0.0, 0.307], [-7.692, -2.664, 2.2], [-6.153, 0.0, 2.2], [-4.615, 2.664, 2.2], [-6.153, -5.329, 2.2], [-4.615, -2.664, 2.2], [-3.077, 0.0, 2.2], [-9.23, -5.329, 2.2], [0.0, 0.0, 2.2], [-7.692, -6.217, 2.831], [-6.153, -3.553, 2.831], [-4.615, -0.888, 2.831], [-9.23, -3.553, 2.831], [-7.692, -0.888, 2.831], [-6.153, 1.776, 2.831], [-1.538, -0.888, 2.831], [-3.077, 1.776, 2.831], [-7.684, -6.222, 4.717], [-6.149, -3.553, 4.717], [-4.615, -0.882, 4.718], [-9.228, -3.561, 4.722], [-7.695, -0.884, 4.72], [-6.158, 1.784, 4.732], [-1.536, -0.894, 4.722], [-3.074, 1.771, 4.719], [-9.226, -1.786, 5.352], [-4.618, -4.439, 5.367], [-3.079, -1.762, 5.366], [-7.681, -4.444, 5.342], [-6.154, -1.77, 5.328], [-4.618, 0.892, 5.351], [-3.075, 3.54, 5.355], [-1.528, 0.882, 5.335], [-6.152, -1.768, 7.202], [-1.52, 0.882, 7.217], [-7.677, -4.447, 7.228], [-4.621, 0.898, 7.24], [-3.068, 3.528, 7.249], [-9.215, -1.805, 7.243], [-3.087, -1.742, 7.271], [-4.616, -4.437, 7.274], [-9.195, -5.339, 7.84], [-4.628, -2.644, 7.858], [-7.66, -2.67, 7.855], [-6.154, -0.002, 7.868], [-3.067, 5.295, 7.858], [-4.636, 2.67, 7.877], [-3.068, 0.054, 7.884], [-6.156, -5.358, 7.88], [-7.419, -2.719, 9.732], [-9.115, -5.529, 9.727], [-4.82, -2.515, 9.735], [-6.049, -0.111, 9.75], [-4.735, 2.624, 9.749], [-3.052, 5.265, 9.736], [-2.944, 0.419, 9.763], [-6.324, -5.53, 9.754], [-8.977, -3.662, 11.145], [-1.652, -0.871, 11.218], [-6.354, 1.759, 11.188], [-7.718, -0.883, 11.253], [-4.593, -0.778, 12.075], [-6.08, -3.739, 12.101], [-3.265, 2.208, 12.105], [-7.417, -6.773, 12.15], [-3.025, 4.365, 14.222], [-6.837, 0.39, 14.335], [-2.54, -1.702, 14.371], [-8.119, -2.852, 14.379], [-5.326, -2.268, 14.464], [-4.119, 0.934, 14.531], [-6.498, -5.482, 14.522], [-1.467, 1.704, 14.752], [-7.017, -7.297, 16.932], [-8.574, -4.546, 16.905], [-5.878, -3.92, 16.845], [-7.43, -1.263, 16.85], [-3.596, 2.747, 16.902], [-2.038, 0.001, 16.926], [-4.73, -0.637, 16.864], [-3.183, -3.286, 16.862], [-7.97, -2.95, 19.327], [-6.459, -5.627, 19.29], [-6.843, 0.393, 19.247], [-5.288, -2.302, 19.288], [-1.471, 1.741, 19.32], [-2.974, 4.385, 19.332], [-2.582, -1.61, 19.301], [-4.159, 1.104, 19.279]]}}], "notes_on_the_results": {"notes": ["the search could add or remove atoms at the chemical potentials given, as if from a reservoir, and the interface energy includes what that gained; had the two crystals been their only source, with pure elements left over, the same cells would give 1.65 J/m², or less if those elements reacted in turn"]}, "run_times": ["structure search with the learned potential PET-MAD, 3 runs (153 to 196 atoms): 695 to 834 s each on 16 vCPUs (AMD EPYC).", "r²SCAN relaxation in our DFT code, 2 runs (153 to 184 atoms): 112 to 121 s each on 16 vCPUs (AMD EPYC, Intel Xeon).", "r²SCAN single point in our DFT code (153 atoms): 425 s on 16 vCPUs (Intel Xeon).", "r²SCAN single point in our DFT code (184 atoms): 156 s on 16 vCPUs (AMD EPYC)."]}